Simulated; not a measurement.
{"formula": "ErPdIn", "space_group": "P-62m", "property": "electron–phonon coupling and superconductivity", "method": {"name": "Harmonic phonons and their coupling to the electrons by linear response in r²SCAN, without spin–orbit coupling, and then the isotropic Eliashberg equations, with an assumed μ* of 0.13, the conventional value (arXiv:cond-mat/9604124), which we take at the phonons' root mean square energy", "program": "our DFT code", "known_error": "In our tests on 39 superconductors it gave 0.3 to 5.5 times the measured transition temperature, and typically 1.3 times, on 20 its λ was typically 1.5 times the value inferred from experiment, and a few metals that hardly superconduct, or don't, got transitions of up to 12 K, but no crystal in those tests has 4f moments."}, "notes": ["The mesh of phonons stands for a supercell 11 Å wide. The electrons' smearing of 0.4 eV, with which the phonons were calculated, can hide a weak charge-density wave. For the sums over the Fermi surface, the phonons and their coupling were interpolated onto a much denser mesh.", "Our own script gets the gap at 0 K, which is Δ and not 2Δ, from the isotropic transition by Mitrović's fit, the coherence length from that gap, and the penetration depth from λ and the plasma energy, as means over directions for a crystal without defects.", "The remaining notes are on the crystal's structure and ground state.", "Er is calculated as trivalent, with its 4f electrons held in the core, so their moment and levels are left out. Its PAW file is pslibrary's, regenerated with an added f projector that was set by agreement with VASP."], "caution": "Some of these results are doubtful; see the notes after them.", "structure": {"cell": {"a": 7.653, "c": 3.757}, "sites": [["Er", "3f", 0.4069, 0, 0], ["Pd", "1a", 0, 0, 0], ["Pd", "2d", "1/3", "2/3", 0.5], ["In", "3g", 0.7387, 0, 0.5]], "relaxed_in": "r²SCAN", "starting_structure": "a calculated one from the Materials Project"}, "values": {"electron_phonon_coupling_lambda": 0.69, "lambda_by_the_element_that_moves": {"Er": 0.29, "Pd": 0.2, "In": 0.2}, "three_lowest_branches_share_of_lambda_percent": 28, "most_strongly_coupled_share_of_the_zone_that_gives_half_of_lambda_percent": 41, "superconducting_temperature_without_4f_moments_K": 2.6, "superconducting_temperature_at_other_mu_star_without_4f_moments_K": {"0.10": 3.5, "0.16": 1.8}, "superconducting_temperature_anisotropic_without_4f_moments_K": 3.0, "superconducting_temperature_by_mcmillans_formula_without_4f_moments_K": 2.8, "superconducting_temperature_by_allen_and_dynes_formula_without_4f_moments_K": 2.9, "superconducting_gap_without_4f_moments_meV": 0.41, "gap_spread_without_4f_moments_percent": 39, "london_penetration_depth_without_4f_moments_nm": 66, "coherence_length_without_4f_moments_nm": 120, "sommerfeld_coefficient_with_phonon_enhancement_mJ_per_K2_per_mol_of_formula_units": 9.8, "states_of_both_spins_at_fermi_level_per_eV_per_atom": 0.81, "plasma_energy_eV": 3.9, "root_mean_square_fermi_speed_1e6_m_per_s": 0.39, "coupling_weighted_logarithmic_mean_phonon_energy_meV": 9.4, "coupling_weighted_root_mean_square_phonon_energy_meV": 11, "lambda_times_mean_square_phonon_energy_meV2": 86, "phonon_energy_below_which_half_of_lambda_lies_meV": 10, "highest_phonon_energy_meV": 24}, "ground_state": {"method": "r²SCAN", "program": "our DFT code", "energy_above_hull_meV_per_atom": 0, "magnetic_order_without_4f_moments": "none"}, "notes_on_the_results": {"notes": ["The density of states is averaged over much less than 0.1 eV, and a mean over that range differs from it.", "The anisotropic transition temperature is from equations that let the gap vary over the Fermi surface, and follow the density of states away from the Fermi level. At a quarter of that temperature, the middle 90% of the states at the Fermi level have gaps of 0.35 to 0.53 meV, a spread of 39% of their mean.", "With an eighth of the points on the mesh for the Fermi surface, λ comes out within 1%, and the transition within 0.1 K. The full mesh's density of states is within 3% of the converged one. The phonons' own mesh wasn't refined. At q = (0, 0, 0.5) and q = (0.5, 0, 0.5) in the reciprocal axes of the cell that is given, where a distortion would double the primitive cell, the phonons are merely interpolated, so an instability there could be missed.", "The Fermi level lies on a narrow peak, where the density of states is 33% above its mean over about 0.2 eV either way. The smeared phonons don't feel that peak, and scattering would wash it out, so λ may be too high. Spin fluctuations are left out, and if they are strong here they would lower the transition, or remove it. The 4f moments of Er, which would break the pairs and could remove any transition, are left out.", "The remaining notes are on the crystal's structure and ground state.", "Learned potentials relaxed some other structures of this formula and put them higher, and DFT didn't calculate them, so one may still be lower."]}, "run_times": {"this_property": ["Our DFT code, r²SCAN single point, 2 runs (9 atoms): 10 s (54 k-points) and 20 s (637 k-points) on 4 vCPUs (AMD EPYC).", "Our DFT code, r²SCAN relaxation (9 atoms, 250 k-points, 7 steps): 42 s on 4 vCPUs (AMD EPYC).", "Our DFT code, r²SCAN relaxation (9 atoms, 637 k-points, 5 steps): 17 s on 16 vCPUs (AMD EPYC).", "Our DFT code, r²SCAN DFPT electron–phonon coupling with its ground state, Boltzmann resistivity and Eliashberg equations (9 atoms, 324 k-points, 12-point q-mesh, 6,144-point fine k- and q-mesh): 13 min on 60 vCPUs (Intel Xeon).", "Together these used 13 vCPU-hours."]}}